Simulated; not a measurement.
{"formula": "Ni6GaSe2", "space_group": "I4mm", "property": "electric field gradients and quadrupole couplings", "method": {"name": "r²SCAN", "program": "our DFT code", "known_error": "In our tests on 74 crystals, none a known magnet or with a U, 83 quadrupole couplings lay typically 10% from the measured ones, but small ones can be far off, and in four salts with nearly degenerate d orbitals Fe's Mössbauer splittings were mostly 1.6 to 3 times too large."}, "notes": ["The gradients are for atoms at rest. Vzz is the tensor's principal value of largest size. A coupling is the size of eQVzz/h, for the isotope's tabulated quadrupole moment Q (Stone, IAEA, INDC(NDS)-0833, 2021). A site's number counts its element's sites in the structure's order.", "The gradient at Ni1, Ni2, Ni3 and Ni4 is less sure than the known error says. In our repeats of gradients over 0.3 × 10²¹ V/m² that passed our other checks, our DFT code's and VASP's sizes differed by over a quarter at 17 of 48 sites of Ni and 12 of 44 of Ir, against 4% of all others."], "caution": "The crystal's structure or ground state is in some doubt; see the notes after the results.", "structure": {"cell": {"a": 3.575, "c": 18.427}, "sites": [["Ni", "2a", 0, 0, 0], ["Ni", "2a", 0, 0, 0.2978], ["Ni", "4b", 0, 0.5, 0.0952], ["Ni", "4b", 0, 0.5, 0.404], ["Ga", "2a", 0, 0, 0.4993], ["Se", "2a", 0, 0, 0.1738], ["Se", "2a", 0, 0, 0.8167]], "relaxed_in": "r²SCAN", "starting_structure": "a calculated one, made by putting other elements into a structure from the Materials Project or the Crystallography Open Database and relaxing it with the learned potential PET-OMat"}, "values": {"sites": {"Ni1": {"Vzz_1e21_V_per_m2": -2.74, "asymmetry": 0.01, "isotope": "61Ni", "quadrupole_coupling_size_MHz": 10.8, "highest_NQR_line_MHz": 5.38}, "Ni2": {"Vzz_1e21_V_per_m2": -5.95, "asymmetry": 0.01, "isotope": "61Ni", "quadrupole_coupling_size_MHz": 23.3, "highest_NQR_line_MHz": 11.7}, "Ni3": {"Vzz_1e21_V_per_m2": -3.02, "asymmetry": 0.43, "isotope": "61Ni", "quadrupole_coupling_size_MHz": 11.8, "highest_NQR_line_MHz": 6.09}, "Ni4": {"Vzz_1e21_V_per_m2": -1.82, "asymmetry": 0.56, "isotope": "61Ni", "quadrupole_coupling_size_MHz": 7.13, "highest_NQR_line_MHz": 3.74}, "Ga": {"Vzz_1e21_V_per_m2": -1.28, "asymmetry": 0.01, "Vzz_axis": "along c", "isotope": "69Ga", "quadrupole_coupling_size_MHz": 5.3, "highest_NQR_line_MHz": 2.65}, "Se1": {"Vzz_1e21_V_per_m2": -0.41, "asymmetry": 0.59}, "Se2": {"Vzz_1e21_V_per_m2": -6.79, "asymmetry": 0.09}}}, "ground_state": {"method": "r²SCAN", "program": "our DFT code", "energy_above_hull_meV_per_atom": 51, "magnetic_order": "ferrimagnetic", "kind_of_order_is_decided_in_this_method": false}, "notes_on_the_results": {"notes": ["By Löwdin's projections, Ga's p orbital along the axis of Vzz holds 0.97 electrons, and the two across it 0.88 each on average. These counts move charge from anions to cations, so they compare only between sites with like neighbours, and to about 0.03 electron. In our tests an imbalance of under 0.2 electron followed the gradient poorly.", "At Ni1, Ni2, Ni3, Ni4, Se1 and Se2, a coarser mesh of k-points may change the gradient by up to a quarter, or by 0.04 × 10²¹ V/m² where it is small.", "The gradients are those of the magnetic state, whose order, uneven filling of the orbitals or slight distortion can give a site a gradient or an asymmetry that the structure's symmetry forbids. Where it makes a site's atoms differ, the largest is given. Vzz runs from −5.95 to −4.50 at Ni2, from −1.82 to −1.72 at Ni4 and from −0.41 to −0.26 at Se1. An NQR line leaves out the hyperfine field of that order, which would split it.", "The remaining notes are on the crystal's structure and ground state.", "The magnetic order is undecided, since the lowest states are too close to rank with confidence. DFT often gives a metal weak moments that the real one lacks, so this one's may not be real."]}, "run_times": {"this_property": ["Our DFT code, r²SCAN single point with electric field gradients, 2 runs (18 atoms, spin-polarised): 7.8 min (392 k-points) and 14 min (864 k-points) on 16 vCPUs (AMD EPYC).", "Our DFT code, r²SCAN single point (18 atoms, 400 k-points, spin-polarised): 8.6 min on 16 vCPUs (AMD EPYC).", "Together these used 8.1 vCPU-hours."]}}